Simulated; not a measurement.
{"formula": "Zn", "space_group": "P6_3/mmc", "property": "a first look at the mean thermal expansion and, from orthorhombic up, each axis's", "method": {"name": "quasi-harmonic phonons in a learned potential, starting from the crystal as relaxed in r²SCAN", "program": "the learned potential PET-MAD", "settings": {"potential": "PET-MAD"}, "in_general": "The potential, not DFT, relaxes the crystal, whose phonons are calculated with it pulled and pushed. Grüneisen's relation gives the expansion, at the volume of 0 K. A potential's phonons can change erratically with strain. Which axis expands most is often wrong. The potential gives the forces and stresses. Our own scripts relax the crystal and take its compliance and force constants by finite differences, phonopy interpolates those, and the scripts sum over the modes."}, "values": {"mean_linear_thermal_expansion_at_300_K_by_a_learned_potential_in_10⁻⁶/K": null, "mean_linear_thermal_expansion_from_300_to_1000_K_by_a_learned_potential_in_10⁻⁶/K": null, "mean_Grüneisen_parameter_at_300_K_by_a_learned_potential": null, "thermal_pressure_coefficient_at_300_K_by_a_learned_potential_in_MPa/K": null, "Reuss_bulk_modulus_at_300_K_by_a_learned_potential_in_GPa": null, "heat_capacity_at_constant_pressure_at_300_K_by_a_learned_potential_in_J/(K·mol_of_atoms)": null, "thermal_expansion_along_a_at_300_K_by_a_learned_potential_in_10⁻⁶/K": null, "thermal_expansion_along_b_at_300_K_by_a_learned_potential_in_10⁻⁶/K": null, "thermal_expansion_along_c_at_300_K_by_a_learned_potential_in_10⁻⁶/K": null}, "structure": {"cell": {"a": 2.623, "c": 4.812}, "sites": [["Zn", "2c", "1/3", "2/3", 0.25]], "relaxed_in": "r²SCAN", "starting_structure": "a measured one from the Crystallography Open Database"}, "notes_on_the_results": {"notes": ["Thermal expansion, quasi-harmonic to first order, in the learned potential PET-MAD, which learned r²SCAN: not settled, since on a structure that the potential relaxed and DFT didn't, the crystal's phonons, averaged over its pulls and pushes, have an imaginary mode of 37i cm⁻¹ at q = (0.42, 0.17, 0.04). It may be unstable, or turn so under a slight strain, but a potential can also invent such a mode. Here q is in the reciprocal axes of the conventional cell.", "Structure as PET-MAD, and not DFT, relaxed it: {\"group\": \"P6_3/mmc\", \"cell\": {\"a\": 2.56, \"c\": 5.306}, \"sites\": [[\"Zn\", \"2c\", \"1/3\", \"2/3\", 0.25]]} Neighbours: Zn has 12 Zn (6 at 2.56 and 6 at 3.04 Å) [distorted anticuboctahedron]."]}, "run_times": {"this_calculation": ["The learned potential PET-MAD, relaxation (2 atoms): 11 s on 4 vCPUs (AMD EPYC).", "The learned potential PET-MAD, relaxation, and quasi-harmonic phonons in supercells (2-atom unit cell): 41 s on 4 vCPUs (AMD EPYC).", "Together these used 3.5 vCPU-minutes."]}}